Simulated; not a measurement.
{"step": "RuCl(CO)2* → Ru(CO)2* + Cl*", "face": "Ru(0001)", "about": "Part of a network of reactions for the thermal atomic layer deposition of Ru on itself. The slab was cut from the crystal at rev-vdW-DF2's lattice (a = 2.711, c = 4.276 Å), and is 6.4 Å thick, with its lowest 50% of atoms held. In rev-vdW-DF2's tests of this slab with Cl, CO and an adatom, a finer k-mesh than the energies' moved an energy of adsorption by up to 0.01 eV (0.5%), a wider cell (where the site was the same) by 0.01 eV (0.6%), and more held layers by 0.07 eV (3.3%), where the percentages are of those energies' mean size.", "method": "Plane-wave PAW DFT in our DFT code. rev-vdW-DF2 made the structures and vibrations, from starts that learned potentials proposed, and r²SCAN+rVV10, optB88-vdW and RPBE are single points on those structures. optB88-vdW is close kin to rev-vdW-DF2, so their agreement shows little, and RPBE has no dispersion, so it binds large fragments too weakly. A star marks what is adsorbed. Each fragment is alone in its cell on a clean face, where a film that grows is crowded and rough. Energies are electronic, with no zero-point energy unless they say so. The slab is Ru64, with its lowest 32 atoms held, in a cell of 1.02 nm² by 25 Å, with a dipole correction. Its k-mesh is 2×2 shifted for structures and 3×3 shifted for energies, which are extrapolated from a Gaussian smearing of 0.2 eV. Each energy had a search for lower electronic states. rev-vdW-DF2's also tested for a magnet, and the other methods have spin only where it found one. Wavenumbers are with the slab held still, so by the reduced mass the stretch of a bond to one of its atoms is too low, by up to about half where that atom is much the lighter. Reactants and products are each at their lowest found, and apart, from runs that aren't among those timed here. Atoms count as bonded within 1.22 times the sum of their covalent radii plus 0.1 Å, and hollows of different stacking aren't told apart.", "search": "The learned potential PET-MAD began 18 scans and 40 guesses with the bonds half made, and refined the lowest, which it also tried at 24 other places. Another learned potential climbed from 32 copies of the lowest tops. DFT tried 4 of the lowest paths, and a lower one may exist. Moves between sites and conformers are taken to be faster than the step. One calculator jumped between all these structures, which is the likely cause of any warning on its trajectory's energy.", "known_errors": ["Against 15 barriers of small molecules on Ru, Rh, Ir and NiAl, derived from measurements (three are those of functionals that match molecular beams, one of them RPBE), the mean absolute error was 0.41 eV (46% of the mean size) in rev-vdW-DF2, 0.50 (55%) in r²SCAN+rVV10, 0.35 (39%) in optB88-vdW and 0.16 (18%) in RPBE. On average rev-vdW-DF2 put the 7 from the gas 0.56 eV (77%) too low, the 5 splittings on the surface 0.29 eV (31%) too low and the 3 recombinations 0.28 eV (22%) too high. In rev-vdW-DF2, 29 differences between them of over 0.2 eV (0.87 on average) were 58% off, and 86% had the right sign. So rev-vdW-DF2 missed our pass mark (0.2 eV and 25%, with differences under 50% off and 85% right in sign). RPBE met it. Trends between faces are barely tested. No measured case had a halogen, a precursor or a large ligand, or was on Mo or a silicide.", "In all 26 whole reactions that were checked against tabulated enthalpies (of metal halides, carbonyls and RuO₄), all four methods put the way from the gaseous precursor to the film too far uphill, by a mean 1.6 to 1.9 eV a molecule (47% to 57% of the mean size). Their spread doesn't show this error, and how it's shared among the steps is unknown.", "A random 162 steps were searched again on PET-MAD alone, about three times as hard and from another seed. In rev-vdW-DF2 its top was over 0.1 eV lower (about 14% of a typical barrier) in 24, and that much higher in 11. Only 10 of the lower ones were converged saddles that lead to the products, and those were at most 0.5 eV lower.", "As a test of the program alone, VASP made r²SCAN+rVV10 single points on the same structures for 1099 steps of smaller fragments without spin. Its barriers differed from our DFT code's by a mean 0.004 eV (0.6% of their mean size), and by at most 0.03."], "outcome": "The top is a saddle that was converged on DFT's forces, with a negative curvature along its mode. DFT relaxations from its two sides gave the structures before and after it. Those could stop at 0.05 eV/Å, so either may be a shelf and no true minimum.", "top_above_the_reactants_eV": {"rev-vdW-DF2": 0.07, "r²SCAN+rVV10": 0.07, "optB88-vdW": 0.09, "RPBE": 0.09, "range": "0.02 eV, of values near zero (0.02 eV without RPBE)"}, "reaction_energy_eV": {"rev-vdW-DF2": -0.51, "r²SCAN+rVV10": -0.62, "optB88-vdW": -0.36, "RPBE": -0.14, "range": "0.48 eV, 118% of their mean size (0.26 eV without RPBE)", "signs": "agree"}, "rates": {"about": "By transition-state theory, at kT/h over the highest in free energy of the top and the two sides, with no tunnelling, diffusion or count of equivalent paths. Where two fragments meet, a constant is per site, and is to be multiplied by both coverages. The adsorbate's atoms vibrate harmonically on a rigid slab, with imaginary modes and those under 50 cm⁻¹ raised to that, which understates the entropy of what is loosely bound.", "°C": [200, 300, 400], "forward": {"rev-vdW-DF2_zero_point_change_to_the_top_eV": -0.01, "rev-vdW-DF2_prefactor_over_the_top_at_300_°C_per_s": "2.7e+12", "log10_rate_constant_per_s": {"rev-vdW-DF2": [11.8, 11.9, 12.0], "r²SCAN+rVV10": [11.8, 11.9, 12.0], "optB88-vdW": [11.5, 11.7, 11.8], "RPBE": [11.6, 11.8, 11.9], "range": [0.3, 0.2, 0.2], "range_without_RPBE": [0.3, 0.2, 0.2]}}, "backward": {"rev-vdW-DF2_zero_point_change_to_the_top_eV": 0.01, "rev-vdW-DF2_prefactor_over_the_top_at_300_°C_per_s": "3.1e+13", "log10_rate_constant_per_s": {"rev-vdW-DF2": [7.1, 8.3, 9.1], "r²SCAN+rVV10": [6.0, 7.4, 8.3], "optB88-vdW": [8.6, 9.5, 10.1], "RPBE": [10.9, 11.4, 11.8], "range": [4.9, 4.0, 3.5], "range_without_RPBE": [2.6, 2.1, 1.8]}}}, "in_rev-vdW-DF2": {"apart": {"RuCl(CO)2*": "Ru to 3 Ru; C to 1 Ru (×2); Cl to 1 Ru", "Ru(CO)2*": "Ru to 3 Ru; C to 2 Ru; O to 1 Ru; C to 3 Ru", "Cl*": "Cl to 3 Ru"}, "along_the_path": {"before": {"eV_against_the_top_on_the_structures_mesh": -0.06, "parting_Ru1–Cl6_Å": 2.62, "bonded": "Ru to 3 Ru; C to 1 Ru (×2); Cl to 2 Ru"}, "top": {"eV_against_the_top_on_the_structures_mesh": 0.0, "parting_Ru1–Cl6_Å": 3.19, "bonded": "Ru to 3 Ru; C to 1 Ru (×2); Cl to 2 Ru"}, "after": {"eV_against_the_top_on_the_structures_mesh": -0.12, "parting_Ru1–Cl6_Å": 3.97, "bonded": "Ru to 3 Ru; C to 1 Ru (×2); Cl to 3 Ru"}}, "at_the_top": {"bonds_to_the_slab_Å": {"Ru1–Ru(s)": [2.42, 2.64, 2.66], "C2–Ru(s)": [2.01], "C4–Ru(s)": [2.0], "Cl6–Ru(s)": [2.45, 2.48]}, "own_bonds_Å": {"Ru1–C2": 2.01, "C2–O3": 1.19, "Ru1–C4": 2.02, "C4–O5": 1.19}, "bader_charge_e": -0.84, "bader_charges_e": {"Ru1": 0.38, "C2": 0.7, "O3": -1.08, "C4": 0.71, "O5": -1.08, "Cl6": -0.46}, "work_function_eV": {"clean": 5.3, "with_it": 5.48}, "d_band_centre_of_the_bonded_atoms_when_clean_eV": -1.46, "largest_move_of_a_slab_atom_Å": 0.13, "wavenumbers_cm-1": "67i 45 55 91 101 130 174 191 198 234 358 375 391 413 419 451 1755 1772", "structure_Å": "Ru1 0.00 0.00 2.05; C2 0.28 1.99 2.13; O3 0.38 2.70 3.08; C4 1.88 -0.72 2.09; O5 2.54 -1.00 3.04; Cl6 -1.02 -3.02 2.08; Ru(s) -1.10 -0.55 -0.04; Ru(s) 1.68 -0.58 0.10; Ru(s) 0.28 1.82 0.13; Ru(s) 0.28 -2.93 0.00; Ru(s) -2.41 -2.88 0.03"}}, "notes_on_the_results": {"doubts": ["Ru(CO)2* has a ligand that touches its Ru only by another atom than the usual C, which is 2.55 Å away."]}, "run_times": ["a search for a fragment's poses with the learned potential PET-MAD (70 atoms): 530 s on 16 vCPUs (AMD EPYC).", "a search for a step's saddles with the learned potential PET-MAD (70 atoms): 548 s on 16 vCPUs (AMD EPYC).", "rev-vdW-DF2 search for a saddle and its ends in our DFT code, with the learned potential PET-MAD choosing the steps, 2 runs (70 atoms): 430 to 938 s each on 16 vCPUs (AMD EPYC).", "rev-vdW-DF2 relaxation of a slab in our DFT code (64 atoms): 29 s on 16 vCPUs (AMD EPYC).", "rev-vdW-DF2 single point on a slab in our DFT code, with a search for lower electronic states, 3 runs (64 to 70 atoms): 18 to 380 s each on 16 vCPUs (AMD EPYC).", "r²SCAN+rVV10 single point on a slab in our DFT code, with a search for lower electronic states, 2 runs (64 to 70 atoms): 115 to 190 s each on 16 vCPUs (AMD EPYC).", "optB88-vdW single point on a slab in our DFT code, with a search for lower electronic states, 2 runs (64 to 70 atoms): 35 to 89 s each on 16 vCPUs (AMD EPYC).", "RPBE single point on a slab in our DFT code, with a search for lower electronic states, 2 runs (64 to 70 atoms): 31 to 59 s each on 16 vCPUs (AMD EPYC).", "searches for saddles and their ends with a learned potential, and not DFT (70 atoms): 19 s on one shared H100.", "rev-vdW-DF2 force constants of an adsorbate by finite differences in our DFT code (70 atoms): 879 s on 16 vCPUs (AMD EPYC)."]}